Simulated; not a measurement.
{"formula": "C20H20N4O18Tb2", "space_group": "P-1", "property": "relaxed structure and formation energy", "method": {"name": "r²SCAN+rVV10", "program": "our DFT code", "known_error": "On molecular and organic crystals with hydrogen in our tests, none with a Hubbard U, it put 14 formation energies 0.1 eV per atom below their measured enthalpies, and made volumes 5% too small, on average. Its competing phases and elements may have used any of our builds. Put on one zero, their energies agreed within 0.13 meV per atom in nine of ten, but about one magnetic run in fifty ended in another state."}, "notes": ["DFT took every step of the relaxation. No distortion of lower symmetry was looked for, except any that an order of spins or orbitals brings, so the crystal may be unstable against one.", "The hull is built from a list of measured and predicted phases of these elements, in the same method. Most of those were relaxed by a learned potential and then loosely by DFT, which in a few left the potential's cell as it was.", "The formation energy leaves out zero-point energy, which matters with so much hydrogen, and in our tests those of compounds rich in N–H bonds lay 0.06 to 0.19 eV per atom below their measured enthalpies.", "An organic compound can lie far above the hull and still keep, since its bonds change only over high barriers.", "The groups are judged by their atoms' distances, and leave out bonds to metals.", "A label such as N1 counts that element's sites, in the structure's order.", "Our list of phases has no other structure of this formula, so none was compared.", "Tb is calculated as trivalent, with its 4f electrons held in the core, so their moment and levels are left out. Its PAW file is pslibrary's, regenerated with an added f projector that was set by agreement with VASP.", "Holding 4f in the core leaves false steps in formation energy from one lanthanide to the next. In our tests against measurement, and relative to La₂O₃, the sesquioxides in plain r²SCAN are bound too weakly by 0.4 eV for each Pr, 0.25 for Nd and 0.1 for Sm, and too strongly by up to 0.1 for Tb to Er and 0.2 for Tm. Gd's and Lu's, with 4f in the valence, are 0.15 and 0.2 too weak on that scale. The steps are smaller in alloys. The energy above the hull mostly cancels these steps. A frozen 4f shell overstates the lanthanides' contraction. In our r²SCAN tests against measured cells, insulators' volumes were typically 2% too large with Pr or Nd and 1 to 2% too small with Dy to Tm, against 0.5% too large with Y, La or Lu. Tb's filled 4f level can really lie above the anions' bands, and narrow the gap greatly. Tb₂O₃'s measured optical gap is 3.8 eV (quoted by Gillen et al., arXiv:1208.0503), while in our test HSE06 gave 5.1 with Tb's 4f shell frozen.", "The gap in r²SCAN+rVV10 is usually too narrow, unless a real 4f level lies inside it."], "structure": {"cell": {"a": 6.427, "b": 9.505, "c": 10.811, "alpha": 100.7, "beta": 106.96, "gamma": 104.22}, "sites": [["N", "2i", 0.1675, 0.4072, 0.389], ["N", "2i", 0.2789, 0.6053, 0.3137], ["H", "2i", 0.0768, 0.1387, 0.0859], ["H", "2i", 0.1078, 0.3834, 0.181], ["H", "2i", 0.0911, 0.2974, 0.386], ["H", "2i", -0.0767, 0.3306, 0.8165], ["H", "2i", 0.178, 0.4291, 0.8841], ["H", "2i", 0.1865, 0.88, 0.9696], ["H", "2i", 0.2499, 0.4511, 0.6729], ["H", "2i", 0.4395, 0.661, 0.2177], ["H", "2i", 0.4226, 0.6508, 0.0642], ["H", "2i", 0.5109, 0.8943, 0.5026], ["Tb", "2i", 0.1701, 0.1106, 0.813], ["C", "2i", 0.0208, 0.0827, 0.4979], ["C", "2i", 0.1784, 0.4575, 0.2821], ["C", "2i", 0.2675, 0.5309, 0.5004], ["C", "2i", 0.3024, 0.5468, 0.6355], ["C", "2i", 0.3391, 0.6548, 0.4514], ["C", "2i", 0.4077, 0.0269, 0.2312], ["C", "2i", 0.4143, 0.6916, 0.7226], ["C", "2i", 0.4543, 0.7987, 0.5395], ["C", "2i", 0.4653, 0.7091, 0.8691], ["C", "2i", 0.4894, 0.8166, 0.6752], ["O", "2i", 0.0284, 0.8964, 0.6172], ["O", "2i", 0.0703, 0.3339, 0.8789], ["O", "2i", 0.0679, 0.894, 0.898], ["O", "2i", 0.1001, 0.1815, 0.6085], ["O", "2i", 0.2157, 0.9474, 0.2265], ["O", "2i", 0.3181, 0.6312, 0.9049], ["O", "2i", 0.3409, 0.1981, 0.0495], ["O", "2i", 0.4811, 0.0204, 0.8365], ["O", "2i", 0.4699, 0.3253, 0.8417]], "relaxed_in": "r²SCAN+rVV10", "before_relaxation": {"source": "a measured one from the Crystallography Open Database", "space_group": "P-1", "cell": {"a": 6.506, "b": 9.834, "c": 10.944, "alpha": 99.88, "beta": 106.5, "gamma": 106.19}, "sites": [["N", "2i", 0.1666, 0.4082, 0.4022], ["N", "2i", 0.2619, 0.603, 0.3232], ["H", "2i", 0.0816, 0.151, 0.1233], ["H", "2i", 0.1039, 0.3988, 0.2088], ["H", "2i", 0.1131, 0.3179, 0.4023], ["H", "2i", 0.1324, 0.3895, 0.8194], ["H", "2i", 0.1491, 0.3669, 0.9598], ["H", "2i", 0.1517, 0.9216, 0.9954], ["H", "2i", 0.2726, 0.4638, 0.6773], ["H", "2i", 0.3934, 0.7208, 0.1836], ["H", "2i", 0.4539, 0.6271, 0.0771], ["H", "2i", 0.4894, 0.8724, 0.5141], ["Tb", "2i", 0.1768, 0.1028, 0.8103], ["C", "2i", 0.0237, 0.0817, 0.4985], ["C", "2i", 0.1664, 0.4598, 0.2949], ["C", "2i", 0.2699, 0.5297, 0.511], ["C", "2i", 0.3144, 0.5448, 0.645], ["C", "2i", 0.3317, 0.6513, 0.4605], ["C", "2i", 0.4059, 0.0366, 0.2289], ["C", "2i", 0.4239, 0.6862, 0.7287], ["C", "2i", 0.4442, 0.7917, 0.5463], ["C", "2i", 0.4782, 0.7031, 0.8753], ["C", "2i", 0.488, 0.8097, 0.6798], ["O", "2i", 0.0229, 0.8969, 0.6138], ["O", "2i", 0.0784, 0.3214, 0.8661], ["O", "2i", 0.0813, 0.8901, 0.9006], ["O", "2i", 0.1044, 0.1751, 0.6079], ["O", "2i", 0.2087, 0.9616, 0.2193], ["O", "2i", 0.3391, 0.616, 0.9098], ["O", "2i", 0.3412, 0.1946, 0.0452], ["O", "2i", 0.479, 0.0123, 0.8297], ["O", "2i", 0.4883, 0.3106, 0.8341]]}}, "values": {"formation_energy_eV_per_atom": -0.916, "energy_above_hull_meV_per_atom": 126, "band_gap_eV": 3.21, "gap_is_direct": true, "least_direct_gap_eV": 3.21, "density_g_per_cm3": 2.6, "volume_Å3_per_atom": 9.19, "magnetic_order_without_4f_moments": "none", "covalent_groups_of_non_metals_per_formula_unit": {"C9H4N2O4": 2, "H2O": 6, "C2O4": 1}, "dimensions_of_bonding": 2, "is_polar": false, "nearest_neighbours_Å": {"H–O": 0.97, "N–H": 1.03, "H–C": 1.08, "C–O": 1.25, "N–C": 1.32, "C–C": 1.38, "Tb–O": 2.29}, "neighbours": {"N1": "1 H at 1.03 Å and 2 C at 1.34 and 1.38 Å (C–N–C 107°)", "N2": "2 C at 1.32 and 1.38 Å (105° apart)", "H1 and H5": "1 O at 0.98 Å, facing 1 O at 1.83 to 1.85 Å (O–H···O 163 to 178°)", "H2, H7 and H10": "1 C at 1.08 Å", "H3": "1 N at 1.03 Å, facing 1 O at 1.80 Å (N–H···O 177°)", "H4": "1 O at 0.98 Å, facing 1 N at 1.92 Å (O–H···N 156°)", "H6": "1 O at 0.97 Å, facing 1 O at 2.35 Å (O–H···O 151°)", "H8": "1 O at 0.99 Å, facing 1 N at 1.73 Å (O–H···N 170°)", "H9": "1 O at 1.00 Å, facing 1 O at 1.61 Å (O–H···O 163°)", "Tb": "8 O at 2.29 to 2.43 Å", "C1, C6 and C9": "2 O at 1.25 to 1.28 Å (123 to 127° apart) and 1 C at 1.49 to 1.54 Å", "C2": "1 H at 1.08 Å and 2 N at 1.32 and 1.34 Å (N–C–N 113°)", "C3 and C5": "1 N at 1.38 Å and 2 C at 1.38 to 1.41 Å", "C4 and C8": "1 H at 1.08 Å and 2 C at 1.38 to 1.39 Å (C–C–C 117 to 118°)", "C7 and C10": "3 C at 1.39 to 1.50 Å", "O1, O4, O5, O7 and O8": "1 C at 1.25 to 1.28 Å and 1 Tb at 2.29 to 2.41 Å", "O2, O3 and O9": "2 H at 0.97 to 1.00 Å (104 to 109° apart) and 1 Tb at 2.34 to 2.43 Å", "O6": "1 C at 1.25 Å"}, "lowest_mixture_of_other_formulas": [{"formula": "NH4HCO3", "space_group": "Pccn", "share_of_atoms": 0.469, "formation_energy_eV_per_atom": -0.965, "structure_is_from": "the Materials Project"}, {"formula": "C", "share_of_atoms": 0.227}, {"formula": "Tb(CO3)(OH)", "space_group": "P2_12_12_1", "share_of_atoms": 0.219, "formation_energy_eV_per_atom": -2.409, "structure_is_by_analogy": true}, {"formula": "NH4CH2O2N", "space_group": "Ibam", "share_of_atoms": 0.086, "formation_energy_eV_per_atom": -0.731, "structure_is_from": "the Materials Project"}], "energy_above_that_mixture_meV_per_atom": 126}, "measured": ["The calculation began from the structure of COD 7210144 (Wang et al., CrystEngComm, 2013, doi:10.1039/c3ce40184g)."], "notes_on_the_results": {"notes": ["Its volume ends 5% smaller than in the measured structure from which it began. The calculation leaves out thermal and zero-point expansion.", "The strongest bonds, judged by their lengths, form layers, and the shortest contact between those is H–O at 1.80 Å. Between atoms other than H it is O–O at 2.80 Å.", "The formation energy is relative to N₂ molecules, H₂ molecules, hcp Tb (taken without spin, though weak 5d moments would lower that metal by about 20 meV per atom in r²SCAN with 4f frozen), graphite and O₂ molecules.", "No moments survive from a start with parallel spins.", "The band gap is direct, at the zone-boundary point k = (0.5, 0, 0). Here k is in the reciprocal axes of the conventional cell."]}, "run_times": {"relaxation_and_ground_state": ["The learned potential PET-OMat, first guess at the structure, which DFT may not use (64 atoms): 59 s on 4 vCPUs (AMD EPYC).", "Our DFT code, r²SCAN+rVV10 single point, 2 runs (64 atoms, 18 k-points, spin-polarised): 16 to 18 s each on 16 vCPUs (AMD EPYC).", "Our DFT code, r²SCAN+rVV10 relaxation, 7 runs (64 atoms): from 15 s (24 k-points, 2 steps) to 48 s (18 k-points, 16 steps) on 16 vCPUs (AMD EPYC), summing to 3.7 min.", "Our DFT code, r²SCAN+rVV10 single point with band energies, 2 runs (64 atoms, 24 k-points): 20 s (bands at 24 k-points) and 34 s (bands at 86 k-points) on 16 vCPUs (AMD EPYC).", "Together these used 87 vCPU-minutes."]}}